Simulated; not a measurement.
{"subject": "Segregation of N to the coincidence interface of Mo(110) with two sheets of graphene", "series": ["Guests at the coincidence interface of Mo(110) with two sheets of graphene, in which the guest changes", "N at the interfaces of Mo (bcc), in which the other material or the faces that meet changes"], "method": "Plane-wave PAW r²SCAN+rVV10, at a cutoff of 510 eV, with no spin–orbit coupling, zero-point energy or entropy. The periodic cell has 184 sites and one guest for every 1.12 nm² of the interface, 10.4 Å from its images. Its size is fixed, and its second interface, whose atoms are held, is 13.3 Å away across the Mo. The learned potential PET-MAD proposed forms at the interface from 152 starts. r²SCAN+rVV10 relaxed 8 of those forms, mostly the likeliest to be lowest. The perfect crystal, in a cell of 128 sites, was searched likewise. The starts had the guest both on sites and in holes, and an atom that it replaces goes to the perfect crystal. One of the forms at the interface came instead from our search for this guest's hops. A guest beside a vacancy wasn't tried, and a large one may lie lower there. Nor was it tried on the sites of the C or inside that, where it may lie lower. Relaxations ran to 0.015 eV/Å, looser than the program's default, on 4 k-points with a Gaussian smearing of 0.25 eV. Each energy is a single point on 28 k-points, at a smearing of 0.15 eV, with a search for lower electronic states, extrapolated to no smearing. In those the program solves a few k-points and interpolates to the rest, which isn't its default, and the search's trials take a coarser mesh. The other cells' meshes are about as dense. The other methods are such single points on r²SCAN+rVV10's lowest structures, scaled to their own volume of Mo: rev-vdW-DF2 (480 eV, lengths × 1.0015) and RPBE+D4 (480 eV, lengths × 0.9959). Neighbours are an element's atoms up to 1.25 times as far as its nearest. A segregation energy is a form's energy less that of the guest's lowest form in the perfect crystal, so a negative one means that the interface binds it. Whether the guest would dissolve or precipitate isn't tested.", "known_errors": "In our tests on 6 cases at interfaces, twice the area moved the lowest segregation energy by 0.04 eV on average (8% of the mean size, and at most 0.11 eV), and the change in the work of separation by 0.07 eV on average (8% of the mean size, and at most 0.18 eV). Harder searches on other potentials found a form over 0.05 eV lower, in the bulk or at the interface, in none of 20 random cases, and on the faces in 4 of 20. None of those tests had a compound wire or SiO2. ", "lab_check": "Too few measurements could be compared to pass or fail our segregation energies at interfaces. Against the only one, a loosely measured enthalpy at Al's interface with Al₂O₃, r²SCAN bound the guest too weakly, by 57% of the measured size.", "clean_interface": {"method": "r²SCAN+rVV10", "surface_cells_of_wire_and_partner": [16, 22], "angle_between_their_shortest_lattice_vectors_deg": 6.2, "wire_strain_percent": 0, "partner_principal_strains_percent": [-0.1, -2.6], "wire_thickness_A": 13.3, "partner_thickness_A": 5.9, "wire_atoms_in_a_full_layer": 16, "wire_atoms_added_at_the_interface": 0, "wires_outer_layers": [{"atoms": 16, "spacing_from_the_partners_first_layer_A": 2.43}], "pairs_across_the_interface": {"Mo-C": {"shortest_A": 2.25, "within_2.76_A": {"pairs_per_nm2": 33.1, "mean_A": 2.51}}}, "work_of_separation_J_m2": 0.99, "work_of_parting_one_layer_within_the_wire_J_m2": 6.68, "found_by": "learned potentials' searches over translations and the number of the wire's atoms, with the lowest forms relaxed in r²SCAN+rVV10. The orientation and termination were chosen, and the interface was kept sharp."}, "doubts": ["Some of these results are doubtful; see the notes after them."], "in_the_perfect_crystal": [{"form": "interstitial", "r²SCAN+rVV10": {"nearest_site_of_the_clean_cell_A": 1.57, "guest_to_neighbours_A": {"Mo": [1.92, 1.92, 2.18, 2.18, 2.18, 2.18]}, "guest_Voronoi_volume_A3": 9.2, "largest_move_of_the_host_A": 0.35, "guest_Bader_charge_e": -1.54, "guest_Hirshfeld_moment_muB": 0.0}, "rev-vdW-DF2": {"guest_Hirshfeld_moment_muB": 0.0}, "RPBE+D4": {"guest_Hirshfeld_moment_muB": 0.0}}, {"form": "in place of Mo", "r²SCAN+rVV10": {"site_without_the_guest": {"neighbours": "14 Mo at a mean 2.90 Å", "Voronoi_volume_A3": 15.5}, "guest_off_that_site_A": 1.36, "guest_to_neighbours_A": {"Mo": [2.03, 2.11, 2.12, 2.12, 2.12]}, "guest_Voronoi_volume_A3": 12.7, "largest_move_of_the_host_A": 0.25, "guest_Bader_charge_e": -1.41, "guest_Hirshfeld_moment_muB": 0.0, "above_the_lowest_eV": 1.13}}], "at_the_interface": [{"form": "interstitial, 1.2 Å from the plane", "such_places_per_nm2": 0.89, "r²SCAN+rVV10": {"nearest_site_of_the_clean_cell_A": 1.42, "guest_to_neighbours_A": {"Mo": [1.98, 2.02, 2.09, 2.1, 2.14]}, "guest_Voronoi_volume_A3": 10.4, "largest_move_of_the_host_A": 0.97, "guest_Bader_charge_e": -1.45, "guest_Hirshfeld_moment_muB": 0.0, "segregation_energy_eV": -1.74}, "rev-vdW-DF2": {"guest_Hirshfeld_moment_muB": 0.0}}, {"form": "interstitial, 1.0 Å from the plane", "such_places_per_nm2": 0.89, "r²SCAN+rVV10": {"nearest_site_of_the_clean_cell_A": 1.57, "guest_to_neighbours_A": {"Mo": [1.95, 1.95, 2.17, 2.19, 2.23]}, "guest_Voronoi_volume_A3": 10.6, "largest_move_of_the_host_A": 0.42, "guest_Bader_charge_e": -1.45, "guest_Hirshfeld_moment_muB": 0.0, "segregation_energy_eV": -1.65}}, {"form": "interstitial, 1.1 Å from the plane", "such_places_per_nm2": 0.89, "r²SCAN+rVV10": {"nearest_site_of_the_clean_cell_A": 1.57, "guest_to_neighbours_A": {"Mo": [1.94, 1.95, 2.15, 2.16, 2.23]}, "guest_Voronoi_volume_A3": 10.3, "largest_move_of_the_host_A": 0.4, "guest_Bader_charge_e": -1.45, "guest_Hirshfeld_moment_muB": 0.0, "segregation_energy_eV": -1.48}}, {"form": "interstitial, 1.1 Å from the plane", "such_places_per_nm2": 0.89, "r²SCAN+rVV10": {"nearest_site_of_the_clean_cell_A": 1.5, "guest_to_neighbours_A": {"Mo": [1.94, 1.96, 2.15, 2.19, 2.21]}, "guest_Voronoi_volume_A3": 10.4, "largest_move_of_the_host_A": 0.48, "guest_Bader_charge_e": -1.45, "guest_Hirshfeld_moment_muB": 0.0, "segregation_energy_eV": -1.47}}, {"form": "interstitial, 1.1 Å from the plane", "such_places_per_nm2": 0.89, "r²SCAN+rVV10": {"nearest_site_of_the_clean_cell_A": 1.5, "guest_to_neighbours_A": {"Mo": [1.97, 1.97, 2.13, 2.14, 2.17]}, "guest_Voronoi_volume_A3": 10.0, "largest_move_of_the_host_A": 0.52, "guest_Bader_charge_e": -1.45, "guest_Hirshfeld_moment_muB": 0.0, "segregation_energy_eV": -1.34}}], "lowest_form": {"segregation_energy_eV": {"r²SCAN+rVV10": -1.74, "rev-vdW-DF2": -1.63}, "agreement": "The methods agree on the sign. In r²SCAN+rVV10 and rev-vdW-DF2 the interface binds the guest. They span 0.11 eV, or 6% of the largest."}, "cohesion": {"method": "The cell is parted between its two materials by 13 Å of vacuum, with a dipole correction, and relaxed. The change in the work of separation is the guest's energy on the faces less that in its lowest form at the interface (Rice and Wang's measure), so a positive one strengthens it and a negative one embrittles it. This is ideal brittle parting, with no plasticity, and it matters only as far as the guest gathers there. r²SCAN+rVV10 relaxed 7 of the potential's forms on the faces. The two materials stay joined at the cell's second interface.", "lab_check": "This sort missed its lab check, of the sign of a guest's effect on adhesion. With the guest in the lowest form that counted on either face, r²SCAN (in some cases r²SCAN+rVV10) had the right sign in 12 of 13 cases where it lowers a measured adhesion, and in 6 of 11 where it raises one (3 of 11 before we found values on oxides' faces unsound, and stopped counting them). With the guest kept on the wire's face those were 9 of 13 and 9 of 11. Most of the measurements are loose, and a bare face can be far more reactive than a real one.", "doubts": ["Some of these results are doubtful; see the notes after them."], "with_the_guest_on_the_face_of_the_wire": {"form": "added, 1.1 Å beyond the outermost plane of the face of Mo", "r²SCAN+rVV10": {"guest_to_neighbours_A": {"Mo": [1.95, 1.95, 2.08]}, "largest_move_of_the_host_A": 0.12, "guest_Bader_charge_e": -1.28, "guest_Hirshfeld_moment_muB": 0.0, "change_in_work_function_eV": 0.08, "segregation_energy_eV": -2.52}, "rev-vdW-DF2": {"guest_Hirshfeld_moment_muB": 0.0}, "RPBE+D4": {"guest_Hirshfeld_moment_muB": 0.0}, "change_in_work_of_separation_eV_per_guest": {"r²SCAN+rVV10": -0.78, "rev-vdW-DF2": -0.68}, "at_this_coverage": {"r²SCAN+rVV10": {"J_m2": -0.11, "percent_of_the_clean_work": -11.3}}, "agreement": "The methods agree on the sign. In r²SCAN+rVV10 and rev-vdW-DF2 it lowers the work of separation of the interface. They span 0.10 eV, or 13% of the largest."}, "with_the_guest_on_the_face_of_the_other_material": {"form": "added, 1.6 Å beyond the outermost plane of the face of C", "r²SCAN+rVV10": {"guest_to_neighbours_A": {"C": [1.43, 1.43]}, "largest_move_of_the_host_A": 0.48, "guest_Bader_charge_e": -0.7, "guest_Hirshfeld_moment_muB": 0.45, "change_in_work_function_eV": 0.93, "segregation_energy_eV": 3.57}, "rev-vdW-DF2": {"guest_Hirshfeld_moment_muB": 0.37}, "RPBE+D4": {"guest_Hirshfeld_moment_muB": 0.38}, "change_in_work_of_separation_eV_per_guest": {"r²SCAN+rVV10": 5.31, "rev-vdW-DF2": 5.13}, "at_this_coverage": {"r²SCAN+rVV10": {"J_m2": 0.76, "percent_of_the_clean_work": 76.9}}, "agreement": "The methods agree on the sign. In r²SCAN+rVV10 and rev-vdW-DF2 it raises the work of this parting, which isn't the easiest. They span 0.18 eV, or 3% of the largest."}, "notes_on_the_results": {"doubts": ["The host's moves on the faces count from a stored cell, which moves by up to 0.2 Å with no guest.", "In RPBE+D4, on the faces, the program questioned a state or an energy (dispersion_reference_change).", "In r²SCAN+rVV10, on the faces, the final single point has forces of up to 0.34 eV/Å, so the form may lie somewhat lower."]}}, "structure": {"about": "The lowest form at the interface, relaxed in r²SCAN+rVV10, in Å, from the guest outwards. The interface is normal to z.", "cell": [[1.815, 10.267, 0.0], [-9.982, 5.133, 0.0], [1.536, -0.864, 19.158]], "atoms": "N 0.00 0.00 0.00; Mo 0.97 1.48 0.88; Mo -1.23 -1.61 0.02; Mo 1.66 -1.26 -0.11; Mo -0.12 -0.08 -2.09; Mo -1.82 1.12 -0.07; C 0.35 0.06 2.91; C -0.61 1.08 2.70; C -0.04 -1.26 2.78; C -1.95 0.78 2.30; C -1.37 -1.56 2.42; C -2.35 -0.57 2.20; Mo 2.61 -0.06 -2.17; C 1.74 0.36 2.90; Mo -1.01 2.51 -2.17; Mo 0.77 -2.66 -2.14; Mo -2.85 -0.08 -2.20; Mo 1.68 2.48 -2.10; C -0.22 2.41 2.78; C 0.93 -2.26 2.76; Mo 3.51 1.24 0.05; Mo -0.17 3.76 0.03; C 2.71 -0.64 2.71; Mo -0.09 -3.94 0.07; C 2.14 1.70 2.85; Mo -1.97 -2.68 -2.17; C 2.30 -1.96 2.66; Mo -3.81 -1.32 -0.02; C -2.95 1.78 2.17; C -1.78 -2.90 2.35; C 1.16 2.71 2.90; C -1.17 3.42 2.52; C -3.75 -0.87 2.21; C 0.54 -3.58 2.58; Mo 4.40 -1.31 0.00; Mo 0.78 1.20 -4.37; Mo 2.62 3.82 0.05; C -2.55 3.12 2.29; Mo -2.83 3.72 -0.04; Mo 2.61 -3.90 0.03; Mo -1.03 -1.37 -4.38; C 4.05 -0.34 2.39; C 3.50 1.99 2.50; C -0.82 -3.91 2.57; Mo -4.66 1.26 -0.05; Mo 1.68 -1.36 -4.38; Mo 3.50 -2.64 -2.18; Mo -1.94 1.19 -4.38; Mo -2.94 -3.98 0.02; C 3.25 -2.95 2.33; Mo -3.74 2.49 -2.19; C -3.16 -3.20 2.28; C -4.34 1.47 2.16; C 4.46 1.00 2.35; C 1.56 4.04 2.79; C -4.14 -2.19 2.18; C -4.74 0.13 2.08; C 1.49 -4.59 2.40; C -0.77 4.73 2.54; Mo 4.38 2.49 -2.17; Mo 0.76 5.05 -2.12; C 3.88 3.33 2.35; C 2.86 -4.28 2.31; C 5.04 -1.33 2.25; Mo 3.50 1.21 -4.40; C 4.64 -2.66 2.16; C 0.59 5.04 2.75; Mo -0.13 3.76 -4.39; Mo -4.69 -2.65 -2.20; Mo -1.96 5.05 -2.19; C -3.54 4.10 2.24; Mo 1.67 -5.20 -2.15; Mo -0.13 -3.94 -4.38; C -1.48 -0.27 5.73; Mo -3.76 -1.37 -4.40; Mo -5.59 -0.07 -2.20; C -0.49 -1.25 5.86; C 0.91 -0.96 5.94; C -2.83 -0.56 5.36; C -1.08 1.07 5.90; C 0.31 1.38 5.97; C 1.31 0.38 6.05; Mo 2.58 3.76 -4.37; Mo 4.40 -1.36 -4.39; C 5.86 1.30 2.22; C -1.74 5.74 2.31; Mo 2.58 -3.93 -4.39; C -5.54 -2.49 2.11; C -0.89 -2.59 5.83; C -3.79 0.44 5.20; Mo -2.85 3.77 -4.40; C 1.90 -1.95 5.86; C -2.06 2.06 5.78; C -3.23 -1.89 5.34; Mo -4.67 1.20 -4.40; C 1.09 -5.94 2.50; Mo -2.85 -3.94 -4.40; C 2.71 0.67 5.96; Mo -0.13 -0.08 -6.60; C -3.41 1.76 5.41; C -3.13 5.44 2.22; C 0.71 2.71 6.04; C -2.27 -2.88 5.62; C 3.29 -1.66 5.68; C 3.68 -0.34 5.78; C 1.50 -3.29 5.83; C 3.84 -5.29 2.11; C 0.10 -3.59 5.91; C 3.10 2.00 5.92; C -0.28 3.72 5.93; C -1.66 3.40 5.92; C 2.11 3.01 6.03; Mo 2.59 -0.09 -6.62; Mo -1.04 2.48 -6.60; Mo 0.78 -2.65 -6.61; Mo -2.85 -0.09 -6.61; Mo -4.67 5.05 -2.18; Mo 1.69 2.48 -6.62; C 4.24 -2.66 5.38; C -4.60 -2.18 5.31; Mo -3.78 6.35 -0.04; Mo 3.50 -6.50 -0.04; Mo -1.94 -2.66 -6.61; C -4.37 2.77 5.39; C 2.48 -4.28 5.66; C -2.67 -4.21 5.73; C 5.04 -0.03 5.74; C 3.84 -3.99 5.32; C -2.62 4.42 5.77; C 4.49 2.32 5.87; C -0.30 -4.92 6.00; C 0.12 5.05 5.93; C 3.45 -6.62 2.21; Mo 3.50 -2.65 -6.62; Mo -3.77 2.48 -6.61; C -3.98 4.09 5.65; C 5.45 1.31 5.75; Mo -1.35 -0.93 8.15; Mo 4.40 2.48 -6.62; Mo 0.79 5.04 -6.60; C 2.09 -5.62 5.81; Mo 1.41 -0.97 8.19; Mo 0.50 1.58 8.21; C -2.22 5.76 5.70; C 0.70 -5.92 5.93; Mo -4.68 -2.64 -6.62; Mo -1.96 5.05 -6.61; Mo 3.49 -6.49 -4.39; Mo -2.24 1.64 8.12; Mo -3.77 6.33 -4.41; Mo 1.69 -5.22 -6.62; C 4.80 -4.98 5.16; Mo -5.58 -0.08 -6.62; Mo -0.41 -3.51 8.18; Mo 0.78 1.20 -8.80; Mo 3.19 1.65 8.19; Mo -1.04 -1.37 -8.83; Mo 1.68 -1.36 -8.84; Mo -1.97 1.19 -8.82; Mo 4.13 -0.92 8.11; Mo 2.34 -3.53 8.13; Mo -4.03 -0.94 8.18; Mo -0.38 4.15 8.18; C 3.07 -6.61 5.69; C -3.18 6.77 5.59; C 4.41 -6.31 5.32; Mo -3.14 -3.54 8.10; Mo 2.31 4.20 8.20; Mo -4.68 5.05 -6.63; Mo -0.13 3.77 -8.79; Mo 3.50 1.19 -8.87; Mo -3.12 4.17 8.10; Mo -0.11 -3.93 -8.84; Mo -3.76 -1.38 -8.84; Mo 2.61 3.77 -8.84; Mo 4.39 -1.37 -8.86; Mo -2.88 3.76 -8.83; Mo 2.59 -3.92 -8.86; Mo -2.85 -3.93 -8.81; Mo -4.68 1.19 -8.85; Mo 5.93 1.63 8.09; Mo 5.04 -3.52 8.17; Mo 3.23 -6.11 8.10; Mo -6.47 -1.36 -8.87; Mo -3.76 6.34 -8.87"}, "notes_on_the_results": {"doubts": ["In RPBE+D4, at the interface, there's no value. Another form or spin state lies over 0.05 eV below r²SCAN+rVV10's lowest there, in that method."]}, "run_times": ["r²SCAN+rVV10 stresses of the perfect crystal, for its lattice, in the DFT code (1 atoms): 11 s on 16 vCPUs (AMD EPYC).", "relaxations with the learned potential PET-MAD, which propose the guest's sites, 4 runs (128 to 184 atoms): 92 to 821 s each on 16 vCPUs (AMD EPYC, Intel Xeon).", "r²SCAN+rVV10 relaxation, 6 runs (128 to 185 atoms): 284 to 2,147 s each on 8 vCPUs (AMD EPYC, AMD EPYC 9755, Intel Xeon).", "r²SCAN+rVV10 single point, with a search for lower electronic states, in the DFT code (128 atoms): 37 s on one H200.", "r²SCAN+rVV10 single point, with a search for lower electronic states, in the DFT code, 6 runs (128 to 185 atoms): 416 to 1,629 s each on 16 vCPUs (AMD EPYC, Intel Xeon, Intel Xeon 6975P-C).", "rev-vdW-DF2 stresses of the perfect crystal, for its lattice, in the DFT code (1 atoms): 12 s on 16 vCPUs (AMD EPYC).", "rev-vdW-DF2 single point, with a search for lower electronic states, in the DFT code, 2 runs (128 to 129 atoms): 15 s each on one H200.", "RPBE+D4 stresses of the perfect crystal, for its lattice, in the DFT code (1 atoms): 9 s on 16 vCPUs (AMD EPYC).", "RPBE+D4 single point, with a search for lower electronic states, in the DFT code, 2 runs (128 to 129 atoms): 30 to 40 s each on one H200.", "r²SCAN+rVV10 relaxation, 27 runs (184 to 185 atoms): 16 to 82 s each on one H100.", "r²SCAN+rVV10 single point, with a search for lower electronic states, in the DFT code, 6 runs (184 to 185 atoms): 37 to 80 s each on one H100.", "rev-vdW-DF2 single point, with a search for lower electronic states, in the DFT code, 6 runs (184 to 185 atoms): 26 to 45 s each on one H100.", "RPBE+D4 single point, with a search for lower electronic states, in the DFT code, 6 runs (184 to 185 atoms): 23 to 38 s each on one H100."]}